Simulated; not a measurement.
{"formula": "SrWON2", "space_group": "P1", "property": "Bader charges", "method": {"name": "r²SCAN, with Bader's analysis of the density", "program": "our DFT code", "known_error": "In our tests on over 100 crystals, our DFT code's and VASP's mean charges of an element differed by 0.01 e in the median, and by about 0.3 e at most, in perchlorates, where our DFT code's match a calculation with all the electrons."}, "notes": ["Sites are numbered by element in the order of the structure's list, and are given only where an element's atoms differ by 0.05 e or more.", "A Bader charge is not an oxidation state: in a salt it's usually smaller, and in an alloy it also counts how the atoms share the space.", "Our own script averages the atoms' charges, and gives any maximum of the density on a bond between two like atoms of a non-metal or metalloid to those atoms.", "The values leave out spin–orbit coupling."], "structure": {"cell": {"a": 5.613, "b": 5.664, "c": 9.802, "alpha": 74.53, "beta": 73.71, "gamma": 60.72}, "sites": [["Sr", "1a", 0, 0, 0], ["Sr", "1a", 0.2345, 0.2729, 0.2445], ["Sr", "1a", 0.4874, 0.5349, 0.4836], ["Sr", "1a", 0.7432, 0.7678, 0.7451], ["W", "1a", 0.1028, 0.1576, 0.6115], ["W", "1a", 0.386, 0.3946, 0.8575], ["W", "1a", 0.6352, 0.6164, 0.1075], ["W", "1a", 0.8409, 0.9211, 0.3731], ["O", "1a", 0.2469, 0.7507, 0.2658], ["O", "1a", 0.2693, 0.1867, 0.7797], ["O", "1a", 0.4949, 0.0039, 0.036], ["O", "1a", 0.773, 0.7159, 0.2675], ["N", "1a", 0.0091, 0.5044, 0.5214], ["N", "1a", 0.2609, 0.7146, 0.7431], ["N", "1a", 0.4762, 0.5272, 0.0013], ["N", "1a", 0.5114, 1.0057, 0.5053], ["N", "1a", 0.7396, 0.2472, 0.2466], ["N", "1a", 0.7596, 0.2258, 0.7665], ["N", "1a", 0.9836, 0.507, 1.0007], ["N", "1a", 0.9972, 0.029, 0.4967]], "relaxed_in": "r²SCAN", "starting_structure": "a calculated one from the Open Quantum Materials Database"}, "values": {"mean_charges_e": {"Sr": 1.59, "W": 2.68, "O": -1.32, "N": -1.47}, "charges_of_unlike_sites_e": {"W1": 2.62, "W2": 2.66, "W3": 2.71, "W4": 2.73, "N1": -1.45, "N2": -1.4, "N3": -1.48, "N4": -1.49, "N5": -1.51, "N6": -1.52, "N7": -1.47, "N8": -1.46}, "mean_basin_volumes_Å3": {"Sr": 15.6, "W": 9.7, "O": 12.6, "N": 13.3}}, "ground_state": {"method": "r²SCAN", "program": "our DFT code", "energy_above_hull_meV_per_atom": 0, "magnetic_order": "none"}, "notes_on_the_results": {"notes": ["The remaining notes are on the crystal's structure and ground state.", "At its size, the gap in r²SCAN is typically 20 to 40% too narrow, by our tests, and can be under half the real one."]}, "run_times": {"this_property": ["Our DFT code, r²SCAN single point with Bader charges (20 atoms, 168 k-points): 30 s on 16 vCPUs (AMD EPYC)."]}}